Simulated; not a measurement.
{"formula": "La3O3Cl", "space_group": "R-3", "property": "relaxed structure and formation energy", "method": {"name": "r²SCAN", "program": "dft", "known_error": "On oxides and halides in our tests, it missed measured formation enthalpies by 0.07 eV per atom and volumes by 1% on average. Its competing phases and elements may have used any of our builds. Put on one zero, their energies agreed within 0.13 meV per atom in nine of ten, but about one magnetic run in fifty ended in another state."}, "notes": ["A learned potential took the relaxation's first steps, and DFT finished it. No distortion of lower symmetry was looked for, except any that an order of spins or orbitals brings, so the crystal may be unstable against one.", "The hull is built from a list of measured and predicted phases of these elements, in the same method. Most of those were relaxed by a learned potential and then loosely by DFT, which in a few left the potential's cell as it was.", "The formation energy is relative to double hcp La, O₂ molecules and Cl₂ molecules.", "Our list of phases has no other structure of this formula, so none was compared.", "Its gap is called direct or indirect in the zone of the magnetic cell, which is twice as large as the crystal's primitive cell and folds its bands.", "r²SCAN can choose the wrong magnetic order, or give one to a crystal that really has none."], "caution": "Some of these results are doubtful; see the notes after them.", "values": {"formation_energy_eV_per_atom": -3.221, "energy_above_hull_meV_per_atom": 37, "cohesive_energy_eV_per_atom": 6.31, "band_gap_eV": 0.55, "gap_is_direct": false, "least_direct_gap_eV": 0.74, "density_g_per_cm3": 5.46, "volume_Å3_per_atom": 21.75, "magnetic_order": "antiferromagnetic", "kind_of_order_is_decided_in_this_method": true, "net_moment_μB_per_formula_unit": 0.0, "dimensions_of_bonding": 3, "is_polar": false, "nearest_neighbours_Å": {"La–O": 2.38, "La–Cl": 3.16}, "neighbours": {"La": "4 O at 2.38 to 2.43 Å, 2 Cl at 3.16 and 3.22 Å and 5 La (1 at 3.60, 2 at 3.76 and 2 at 3.90 Å)", "O": "4 La at 2.38 to 2.43 Å", "Cl": "6 La (3 at 3.16 and 3 at 3.22 Å)"}, "lowest_mixture_of_other_formulas": [{"formula": "La2O3", "space_group": "P-3m1", "share_of_atoms": 0.476, "formation_energy_eV_per_atom": -3.683, "structure_is_from": "the Materials Project"}, {"formula": "LaOCl", "space_group": "P4/nmm", "share_of_atoms": 0.429, "formation_energy_eV_per_atom": -3.51, "structure_is_from": "the Materials Project"}, {"formula": "La", "share_of_atoms": 0.095}], "energy_above_that_mixture_meV_per_atom": 37}, "structure": {"cell": {"a": 7.064, "c": 21.137}, "sites": [["La", "18f", 0.0059, 0.322, 0.401], ["O", "18f", 0.0081, 0.3211, 0.9538], ["Cl", "6c", 0, 0, 0.167]], "relaxed_in": "r²SCAN", "before_relaxation": {"source": "a calculated one from the Alexandria database", "space_group": "R-3", "cell": {"a": 7.078, "c": 21.249}, "sites": [["La", "18f", 0.0075, 0.3245, 0.4009], ["O", "18f", 0.0051, 0.3212, 0.9542], ["Cl", "6c", 0, 0, 0.1669]]}}, "notes_on_the_results": {"notes": ["Through its 4 O and 2 Cl, La shares edges with 8 La, and corners with 6 La (La–O/Cl–La 96 to 177°).", "Where a spin is spread over several atoms, as here, the gap in r²SCAN was typically about half of HSE06's in our tests."]}, "run_times": {"relaxation_and_ground_state": ["The learned potential PET-MAD, first guess at the structure, which DFT may not use (14 atoms): 24 s on 4 vCPUs (Intel Xeon).", "r²SCAN single point, 6 runs (14 atoms): from 11 s (50 k-points, light settings) to 36 s (50 k-points, spin-polarised, light settings) on 4 vCPUs (Intel Xeon), summing to 2.0 min.", "r²SCAN single point, 11 runs: from 5 s (14 atoms, 320 k-points) to 43 s (28 atoms, 100 k-points, spin-polarised) on 16 vCPUs, summing to 3.5 min.", "r²SCAN relaxation, 4 runs: from 6 s (14 atoms, 4×4×4 k-mesh, 7 steps) to 2.7 min (28 atoms, 100 k-points, spin-polarised, 6 steps) on 16 vCPUs, summing to 3.5 min.", "r²SCAN single point with band energies, 3 runs (28 atoms, 100 k-points, spin-polarised): from 1.8 min (bands at 15 k-points) to 3.9 min (bands at 146 k-points) on 16 vCPUs (Intel Xeon), summing to 8.8 min.", "Together these used 4.4 vCPU-hours."]}}